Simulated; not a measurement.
{"material": "amorphous C₆₃H₂₂Si₉N₆ at 2.760 g/cm³", "nominal_atomic_percent": {"C": 63.0, "H": 22.0, "N": 6.0, "Si": 9.0}, "how_its_cells_were_made": "Learned potentials (NEPs) cooled 6 melts of about 117 atoms (starting temperature 4000 K) at 8.8 to 35 K/ps, at the stated density. Of several coolings of each, the amorphous one of lowest energy was annealed by the learned potential PET-MAD. The amorphous ones were 5 from NEP89. VASP, in r²SCAN+rVV10 without spin, then relaxed each glass's atoms at 0 K. Springs hindered gas molecules from forming while it was hot. The density is an input. So fast a quench leaves far more dangling bonds than a real film has, and the composition may really crystallise or unmix.", "remarks": ["Some of these results are doubtful; see the notes after them."], "cell": "Number 3 of 5. One cell's values scatter about the glass's.", "atoms_in_the_cell": {"C": 73, "H": 25, "N": 7, "Si": 11}, "structure": {"method": "A learned potential's quench, last relaxed in r²SCAN+rVV10 by our DFT code.", "cubic_cell_side_angstrom": 9.235, "positions_angstrom": {"C": [[0.62, 6.84, 4.9], [5.18, 0.03, 7.32], [0.43, 7.59, 1.65], [3.76, 7.39, 2.68], [8.45, 4.1, 2.72], [1.54, 0.43, 1.08], [2.29, 3.53, 7.38], [8.9, 7.71, 0.29], [3.03, 6.27, 0.57], [7.52, 1.63, 8.32], [2.68, 4.78, 7.9], [6.85, 0.47, 5.76], [0.37, 0.31, 3.37], [8.65, 3.61, 0.31], [4.13, 0.42, 8.23], [6.35, 7.95, 9.16], [8.98, 3.4, 5.68], [8.63, 7.18, 4.01], [2.73, 4.92, 0.05], [2.13, 2.46, 8.31], [1.07, 0.43, 9.01], [8.29, 0.44, 7.7], [8.12, 1.75, 2.24], [0.13, 1.67, 3.0], [2.39, 3.95, 2.39], [0.08, 8.78, 8.51], [2.47, 1.42, 1.31], [6.14, 0.51, 3.29], [2.61, 3.86, 0.96], [2.08, 3.11, 6.06], [4.69, 1.69, 5.39], [8.84, 5.16, 0.54], [5.42, 0.63, 6.14], [7.4, 8.78, 6.87], [4.16, 6.9, 9.06], [3.16, 1.41, 2.51], [6.22, 8.22, 7.67], [1.67, 8.02, 4.98], [3.31, 6.11, 2.07], [0.23, 6.06, 6.25], [5.07, 7.48, 1.98], [2.22, 5.37, 2.79], [9.09, 6.32, 8.86], [2.27, 1.74, 5.8], [0.72, 8.02, 7.4], [1.01, 8.83, 2.19], [7.47, 6.5, 4.62], [1.4, 8.65, 6.34], [4.34, 6.6, 7.76], [2.59, 2.55, 0.41], [8.38, 8.72, 3.75], [1.7, 0.79, 6.62], [1.66, 9.04, 3.78], [8.81, 3.49, 7.06], [7.38, 7.16, 1.92], [2.81, 0.73, 3.64], [5.68, 6.87, 7.13], [3.16, 5.96, 7.07], [6.18, 6.56, 3.95], [1.55, 1.27, 7.97], [3.29, 5.76, 5.56], [5.15, 7.58, 0.58], [0.28, 6.68, 7.55], [8.69, 6.76, 2.48], [8.69, 5.36, 1.95], [7.24, 0.3, 4.29], [7.48, 7.75, 0.67], [3.28, 1.61, 4.75], [6.21, 7.05, 2.59], [7.92, 3.14, 1.63], [1.14, 3.71, 5.06], [7.16, 1.61, 3.47], [7.91, 3.16, 8.22]], "H": [[6.31, 0.05, 2.34], [5.11, 0.48, 3.57], [8.92, 0.9, 6.95], [5.48, 7.23, 4.48], [5.55, 7.04, 6.07], [1.27, 5.66, 2.36], [7.28, 1.46, 6.01], [2.18, 6.92, 0.34], [7.96, 8.65, 2.76], [5.35, 1.88, 4.55], [4.17, 5.44, 2.06], [7.32, 1.43, 0.12], [4.26, 9.17, 9.19], [5.31, 1.21, 1.43], [0.44, 3.95, 7.5], [3.17, 0.08, 7.88], [2.4, 6.72, 7.2], [7.98, 7.99, 6.41], [0.4, 3.15, 0.3], [7.99, 0.92, 1.55], [6.54, 1.57, 7.87], [0.86, 5.19, 6.34], [1.27, 6.96, 1.45], [4.29, 8.48, 5.22], [3.14, 8.19, 2.29]], "N": [[5.37, 2.06, 0.89], [6.51, 3.97, 5.32], [5.88, 4.82, 0.64], [6.61, 5.72, 7.3], [4.18, 4.67, 5.22], [5.2, 3.68, 3.01], [5.05, 3.35, 7.75]], "Si": [[7.72, 3.18, 4.32], [3.68, 2.94, 3.3], [7.69, 5.43, 5.99], [3.47, 7.44, 4.62], [1.73, 5.44, 4.59], [6.08, 3.48, 1.54], [0.88, 3.21, 3.23], [6.33, 4.41, 8.36], [5.51, 4.85, 4.16], [4.42, 2.14, 8.76], [4.97, 3.39, 6.09]]}}, "density": {"method": "It's an input.", "g_per_cm3": 2.76}, "pressure": {"method": "The static pressure at that density, in r²SCAN+rVV10 by our DFT code.", "known_error": "It was within 1.5 GPa of VASP's in 19 films. It depends on the quench, and isn't a prediction of a deposited film's stress.", "caution": "Some of these results are doubtful; see the notes after them.", "gpa": 14.9, "notes_on_the_results": {"caution": ["At this density the quenched network is strongly compressed, so the values below aren't those of a film that is free of stress."]}}, "thermal_conductivity": {"method": "Calculated by the harmonic theory of Allen and Feldman, in r²SCAN+rVV10 without spin, by our plane-wave PAW DFT code. That relaxed the cell's atoms again at its volume, to 0.003 eV/Å, and found its force constants by perturbation theory, at 500 eV and the k-point (¼, ¼, ¼). They were interpolated to 4×4×4 wavevectors. The long-ranged forces of the Born charges are left out in this cell, where the filled and empty levels at that k-point, which may be a defect's, lie within 0.5 eV, and the levels there are smeared by 0.05 eV. A mode's diffusivity sums its couplings to the others by the heat flux, and we gave that sum's delta function a Gaussian's standard deviation of 2.6 meV, which is four spacings of the lower half of the modes. The modes have Bose–Einstein statistics, and the structure is frozen at every temperature. Anharmonicity, the long free paths of sound waves, any electrons' heat and a film's interfaces are left out.", "known_error": "It failed its check, and can read far too low. For 17 films of silicon nitride, silicon and carbon at room temperature, it gave a median 0.7 of the measured value, and 0.4 to 1.0 for eight in ten. It told them apart no better than one constant does. Hydrogenated silicon came out at a third of the measured value, and a bulk diamond-like carbon at under a tenth. Three carbon films read 0.8 to 1.5 at room temperature, and 0.4 to 0.9 at 100 K.", "cautions": ["Some of these results are doubtful; see the notes after them."], "at_300_k_w_per_m_k": 1.47, "along_x_y_and_z_at_300_k_w_per_m_k": [1.17, 1.4, 1.85], "by_temperature_w_per_m_k": {"100 K": 0.431, "150 K": 0.75, "200 K": 1.04, "250 K": 1.28, "300 K": 1.47, "400 K": 1.76, "500 K": 1.94, "600 K": 2.06}, "notes_on_the_results": {"cautions": ["In this cell, halving or doubling the Gaussian changes the value at 100 K by 26%."]}}, "notes_on_the_results": {"remarks": ["1 of the 6 melts ended with crystallites or stacked layers, and is left out."]}, "run_times": ["r²SCAN+rVV10 relaxation, perturbation theory and Allen–Feldman sums in our DFT code (116 atoms): 425 s on 16 vCPUs (AMD EPYC)."]}